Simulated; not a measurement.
{"series": "Responses to fields and strains: Hf0.5Zr0.5O2 with 2 X on cation sites and 2 anion vacancies, in a cell of 32 formula units, as a (001) film at 0% strain", "what_changes": "the element X", "about": "These values are gathered from the members' own records, and the series may have further members that aren't given here. A pair of members is compared in the methods that have both. The methods disagree on it if two put it in opposite orders, each by more than any stated margin, and it's otherwise too close to tell if one is within that margin. Signs are counted likewise. A percentage is null where the mean size is within the margin. Agreement between methods doesn't show that they're right.", "quantities": [{"quantity": "the polar phase's static permittivity normal to the film", "methods_and_checks": ["DFT, for one domain at 0 K, from structures that the learned potential PET-MAD proposed. Each functional has its own relaxations. Against measurements, the static permittivity of stress-free cells in r²SCAN+rVV10 had errors of −31 to +145% (8 values) in HfO2 and its alloys and −11 to +27% (6 values) in ZrO2 and its alloys."], "members": [{"member": "Sr", "r²SCAN+rVV10": 25.4, "r²SCAN": 26.2, "PBEsol": 26.3, "LDA": 25.0}, {"member": "Mg", "r²SCAN+rVV10": 26.3, "r²SCAN": 26.4, "PBEsol": 26.9, "LDA": 26.9}, {"member": "Ca", "r²SCAN+rVV10": 25.1, "r²SCAN": 25.7, "PBEsol": 25.9, "LDA": 25.1}, {"member": "Ba", "r²SCAN+rVV10": 25.9, "r²SCAN": 26.8, "PBEsol": 26.9, "LDA": 25.3}], "agreement": {"margin": 0.3, "all methods": {"on_each_member's_sign": {"agree": 4, "disagree": 0}, "on_each_pair's_order": {"agree": 1, "disagree": 1, "too_close_to_tell": 4}}, "r²SCAN against r²SCAN+rVV10": {"on_each_member's_sign": {"agree": 4, "disagree": 0}, "on_each_pair's_order": {"agree": 3, "disagree": 1, "too_close_to_tell": 2}, "mean_difference": 0.6, "mean_absolute_difference_as_percent_of_the_mean_size": 2.3, "mean_absolute_difference_in_changes_between_members_as_percent_of_their_mean_size": 63.4}, "PBEsol against r²SCAN+rVV10": {"on_each_member's_sign": {"agree": 4, "disagree": 0}, "on_each_pair's_order": {"agree": 4, "disagree": 0, "too_close_to_tell": 2}, "mean_difference": 0.825, "mean_absolute_difference_as_percent_of_the_mean_size": 3.2, "mean_absolute_difference_in_changes_between_members_as_percent_of_their_mean_size": 31.7}, "LDA against r²SCAN+rVV10": {"on_each_member's_sign": {"agree": 4, "disagree": 0}, "on_each_pair's_order": {"agree": 3, "disagree": 0, "too_close_to_tell": 3}, "mean_difference": -0.1, "mean_absolute_difference_as_percent_of_the_mean_size": 1.6, "mean_absolute_difference_in_changes_between_members_as_percent_of_their_mean_size": 97.6}}}, {"quantity": "the polar phase's e33, in C/m²", "methods_and_checks": ["DFT, for one domain at 0 K, from structures that the learned potential PET-MAD proposed. Each functional has its own relaxations. Signs are for an axis along the polarisation, as counted from the fluorite structure. This quantity wasn't checked against measurements in HfO2 or ZrO2."], "members": [{"member": "Sr", "r²SCAN": -1.29, "PBEsol": -1.35, "LDA": -1.59}, {"member": "Mg", "r²SCAN": -0.67, "LDA": -0.76}, {"member": "Ca", "r²SCAN": -1.02, "PBEsol": -1.11, "LDA": -1.3}, {"member": "Ba", "r²SCAN": -1.4, "PBEsol": -1.51, "LDA": -1.77}]}, {"quantity": "the polar phase's d33 with its plane clamped, in pm/V", "methods_and_checks": ["DFT, for one domain at 0 K, from structures that the learned potential PET-MAD proposed. Each functional has its own relaxations. Signs are for an axis along the polarisation, as counted from the fluorite structure. This quantity wasn't checked against measurements in HfO2 or ZrO2."], "members": [{"member": "Sr", "r²SCAN": -3.72, "PBEsol": -4.03, "LDA": -4.55}, {"member": "Mg", "r²SCAN": -1.69, "PBEsol": -1.93, "LDA": -1.87}, {"member": "Ca", "r²SCAN": -2.73, "PBEsol": -3.08, "LDA": -3.44}, {"member": "Ba", "r²SCAN": -4.28, "PBEsol": -4.81, "LDA": -5.45}]}, {"quantity": "the tetragonal phase's static permittivity normal to the film, with its fourfold axis in the film's plane", "methods_and_checks": ["DFT, for one domain at 0 K, from structures that the learned potential PET-MAD proposed. Each functional has its own relaxations. Against measurements, the static permittivity of stress-free cells in r²SCAN+rVV10 had errors of −31 to +145% (8 values) in HfO2 and its alloys and −11 to +27% (6 values) in ZrO2 and its alloys."], "members": [{"member": "Sr", "note": "In every method the tetragonal cell has distorted with the cell's own period, and only 36% of the Hf and Zr that could have eight bonds keep them. That can halve its permittivity.", "r²SCAN+rVV10": 35.1, "r²SCAN": 35.4, "PBEsol": 36.3, "LDA": 33.6}, {"member": "Mg", "note": "In every method the tetragonal cell has distorted with the cell's own period, and only 53 to 71% of the Hf and Zr that could have eight bonds keep them. That can halve its permittivity.", "r²SCAN+rVV10": 40.3, "r²SCAN": 36.7, "PBEsol": 41.8, "LDA": 37.1}, {"member": "Ca", "note": "In every method the tetragonal cell has distorted with the cell's own period, and only 40 to 44% of the Hf and Zr that could have eight bonds keep them. That can halve its permittivity.", "r²SCAN+rVV10": 37.2, "r²SCAN": 41.4, "PBEsol": 38.0, "LDA": 33.7}, {"member": "Ba", "note": "In every method the tetragonal cell has distorted with the cell's own period, and only 31 to 40% of the Hf and Zr that could have eight bonds keep them. That can halve its permittivity.", "r²SCAN+rVV10": 30.9, "r²SCAN": 32.3, "PBEsol": 32.1, "LDA": 30.2}], "agreement": {"margin": 0.4, "all methods": {"on_each_member's_sign": {"agree": 4, "disagree": 0}, "on_each_pair's_order": {"agree": 4, "disagree": 1, "too_close_to_tell": 1}}, "r²SCAN against r²SCAN+rVV10": {"on_each_member's_sign": {"agree": 4, "disagree": 0}, "on_each_pair's_order": {"agree": 5, "disagree": 1}, "mean_difference": 0.575, "mean_absolute_difference_as_percent_of_the_mean_size": 6.6, "mean_absolute_difference_in_changes_between_members_as_percent_of_their_mean_size": 80.9}, "PBEsol against r²SCAN+rVV10": {"on_each_member's_sign": {"agree": 4, "disagree": 0}, "on_each_pair's_order": {"agree": 6, "disagree": 0}, "mean_difference": 1.17, "mean_absolute_difference_as_percent_of_the_mean_size": 3.3, "mean_absolute_difference_in_changes_between_members_as_percent_of_their_mean_size": 6.9}, "LDA against r²SCAN+rVV10": {"on_each_member's_sign": {"agree": 4, "disagree": 0}, "on_each_pair's_order": {"agree": 5, "disagree": 0, "too_close_to_tell": 1}, "mean_difference": -2.22, "mean_absolute_difference_as_percent_of_the_mean_size": 6.2, "mean_absolute_difference_in_changes_between_members_as_percent_of_their_mean_size": 33.3}}}, {"quantity": "the monoclinic phase's static permittivity normal to the film, with its long axis (when stress-free) along the film's normal and its twofold axis in the film's plane", "methods_and_checks": ["DFT, for one domain at 0 K, from structures that the learned potential PET-MAD proposed. Each functional has its own relaxations. Against measurements, the static permittivity of stress-free cells in r²SCAN+rVV10 had errors of −31 to +145% (8 values) in HfO2 and its alloys and −11 to +27% (6 values) in ZrO2 and its alloys."], "members": [{"member": "Sr", "r²SCAN+rVV10": 16.0, "r²SCAN": 16.4, "PBEsol": 16.6, "LDA": 15.6}, {"member": "Mg", "r²SCAN+rVV10": 15.3, "r²SCAN": 15.7, "PBEsol": 16.0, "LDA": 15.1}, {"member": "Ca", "r²SCAN+rVV10": 15.4, "r²SCAN": 15.9, "PBEsol": 16.1, "LDA": 15.1}, {"member": "Ba", "r²SCAN+rVV10": 16.5, "r²SCAN": 17.0, "PBEsol": 17.2, "LDA": 16.1}], "agreement": {"margin": 0.2, "all methods": {"on_each_member's_sign": {"agree": 4, "disagree": 0}, "on_each_pair's_order": {"agree": 5, "disagree": 0, "too_close_to_tell": 1}}, "r²SCAN against r²SCAN+rVV10": {"on_each_member's_sign": {"agree": 4, "disagree": 0}, "on_each_pair's_order": {"agree": 5, "disagree": 0, "too_close_to_tell": 1}, "mean_difference": 0.45, "mean_absolute_difference_as_percent_of_the_mean_size": 2.8, "mean_absolute_difference_in_changes_between_members_as_percent_of_their_mean_size": 9.5}, "PBEsol against r²SCAN+rVV10": {"on_each_member's_sign": {"agree": 4, "disagree": 0}, "on_each_pair's_order": {"agree": 5, "disagree": 0, "too_close_to_tell": 1}, "mean_difference": 0.675, "mean_absolute_difference_as_percent_of_the_mean_size": 4.3, "mean_absolute_difference_in_changes_between_members_as_percent_of_their_mean_size": 7.1}, "LDA against r²SCAN+rVV10": {"on_each_member's_sign": {"agree": 4, "disagree": 0}, "on_each_pair's_order": {"agree": 5, "disagree": 0, "too_close_to_tell": 1}, "mean_difference": -0.325, "mean_absolute_difference_as_percent_of_the_mean_size": 2.1, "mean_absolute_difference_in_changes_between_members_as_percent_of_their_mean_size": 16.7}}}]}